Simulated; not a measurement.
{"defect": "La in place of Hf", "place": "9.1 Å from the electrode's outer plane at interface 2, in the amorphous HfO₂", "stack": "amorphous HfO₂ between W(110) electrodes with 6.2 more O per nm²", "series": ["La in place of the oxide's cation, in a stack of amorphous HfO₂ between W(110) electrodes with 6.2 more O per nm², by its depth", "Impurities in place of the oxide's cation in the middle of the oxide, in a stack of amorphous HfO₂ between W(110) electrodes with 6.2 more O per nm², by the element", "La in place of the oxide's cation in the middle of the oxide, for amorphous HfO₂ between electrodes, by the electrode"], "model": "The clean cell has 250 atoms and an area of 114 Å², with sides of 10.4 and 11.0 Å. It repeats the electrode and the oxide with no vacuum, so it's a shorted capacitor with two interfaces, whose outer planes of metal are 19.9 Å apart. The electrode is 5 atomic planes of bcc W(110). It has r²SCAN's lattice. The oxide has 7 O atoms beyond its formula for each interface. So thin a glass lies partly in layers along the electrodes. The learned potential PET-MAD melted the oxide and cooled it over 19 ps to its bulk's density, with springs that kept the electrode whole and the layers from mixing. r²SCAN took the lowest of 3 such stacks, tried 28 local disturbances on it (none of the last round lowered it by over 0.06 eV), and relaxed its atoms and period. It is one model, and a real interface has many structures. A barrier comes from a straight line through the oxide's inner potentials, extended towards the metal, though in a glass they can bend. ", "method": "Plane-wave PAW DFT, with waves that fade out about a cutoff of 510 eV and end at 561, a shifted 2×2×1 k-mesh and 0.2 eV of Gaussian smearing, extrapolated to none. The meta-GGA r²SCAN and the screened hybrid HSE06 each relaxed all the atoms, and the meta-GGA LAK is a single point on r²SCAN's structures. Each functional's last run had a search for lower electronic states, and a free spin unless a note says otherwise. A hybrid gives the oxide the widest gap of these, and is the least suited to the metal. The learned potential PET-MAD relaxed 26 starts at this site. r²SCAN relaxed 5 of the resulting forms, and then the lowest with its ions moved as for a higher and a lower charge. HSE06 began from r²SCAN's lowest, from any near rival of another charge, and with those moves if a level lay near the Fermi level. Before r²SCAN's lowest form was chosen, another learned potential relaxed 64 distortions of the best so far, which gave no new form to try. The lattice is the clean stack's. Every formation energy includes r²SCAN's step to a 4×4×1 mesh, which is −0.02 eV. The oxide's band edges are its bulk's in the same functional, lined up by the potential at its inner atoms. A glass's lie in the tails of its bands. The cell is neutral, so any charge on the defect comes from the electrodes, whose Fermi level sets it. Every value is for this cell's 8.8 × 10¹³ defects per cm², with no correction to a lone defect. Inside the oxide that density favours smaller charges, lowers a positive defect's levels and raises a negative one's. No value has vibrations or temperature.", "known_errors": "Against 10 measured barriers for electrons, in stacks with stoichiometric interfaces, HSE06 was 1.34 eV off on average (42% of their size), mostly too low. That failed our check, as it did no better between like cases than predicting no change. Against 8 measured barriers for electrons, in stacks with oxidised interfaces, HSE06 was 0.80 eV off on average (25% of their size), mostly too low. That failed our check, as it did no better between like cases than predicting no change. A defect's shift of the barrier had the measured sign in 9 of 9 cases in HSE06, as a median over sites, though 7 of those medians were under 0.1 eV. No formation energy or size of a shift was checked. Where this model's barriers differ from a real gate's, a defect inside the oxide can take another charge there, and its energy differs by about its charge times that. In r²SCAN, doubling the cell's area (at one k-point) lowered the formation energies of charged defects inside the oxide by 0.07 to 0.21 eV in HfO₂ (four cases, averaging 3.5% of their mean size) and by 0.4 to 0.5 eV in SiO₂ (three, 23%). It moved two in amorphous Al₂O₃ by −0.1 and +0.7 eV, the second of which had rebuilt the small cell's glass, and two at an interface by up to 0.06 eV. A harder search, from other random starts, agreed within 0.02 eV in 22 of 23 sampled cases, and lowered one O vacancy in a glass by 1.4 eV (23%). Both used only PET-MAD. Further starts from another learned potential lowered 5 of 50 cases by over 0.1 eV, by a median of 0.4 eV (19%) and up to 4.8, and the method says whether this case had those. No search annealed, so a lower form can still be missed, above all in a glass.", "notes": ["In HSE06 and r²SCAN the bonding also changed over 5 Å from the defect (10 bonds), which is particular to this model, and the bands' shifts include that dipole. Atoms there moved by up to 1.3 Å, so in another cell the energy could differ by half an eV or more."], "conventions": "A formation energy exchanges atoms with double hcp La and hcp Hf. A solid element has its r²SCAN structure and no spin, and a hybrid's energy for a metal is a doubtful zero. Edges and peaks count from the Fermi level, and the near atoms' places from the defect, with z rising through the oxide from interface 1 to 2. The barrier runs from the Fermi level to the oxide's conduction edge, and HSE06's is for its own relaxed stack. The bands' shift fades towards a far electrode because the two are shorted. A peak is one in the density of Kohn–Sham states on the oxide's atoms near the defect, between −5 and +2.8 eV, and isn't a charge transition level. An orbital of both spins that lay wholly on those atoms would count as two states. The defect's charge state counts from the clean site, and is inferred from the count of electrons, the spin and the electrode's gain of Bader electrons, where those agree. Other charge states are given if they were found within 0.7 eV in r²SCAN, or 0.35 in HSE06. The electrode's gain is a tenth to four fifths of the charge, since the oxide's polarisation offsets part of it, and its outer layer can take part.", "the_site_in_the_clean_stack_in_r²SCAN": [{"atom": "Hf126", "bonds_angstrom": ["O 1.98", "O 2.04", "O 2.08", "O 2.10", "O 2.16", "O 2.29", "O 2.56"], "bader_charge": 2.65}], "formation_energy_eV": {"HSE06": -1.12}, "inferred_charge_state": {"HSE06": "−1", "LAK": "−1", "r²SCAN": "−1"}, "agreement_of_the_functionals": {"formation_energy": "the same sign in all, with a spread of 0.24 eV, or 22% of its mean size"}, "relaxed_structure": {"HSE06": {"bonds_angstrom": {"La251": {"O166": 2.27, "O90": 2.39, "O150": 2.42, "O133": 2.45, "O102": 2.45, "O88": 2.47, "O106": 2.74}}, "new_bonds_between_host_atoms_angstrom": {"O99–Hf200": 2.27, "O100–Hf174": 2.2, "O115–Hf153": 2.33, "O119–Hf207": 2.2, "O132–Hf156": 2.14, "Hf135–O238": 2.42, "Hf138–O150": 2.7, "Hf144–O202": 2.37, "O149–Hf235": 2.69, "Hf151–O167": 2.82, "Hf151–O209": 2.16, "O182–Hf203": 2.47, "Hf184–O225": 2.74, "Hf189–O192": 2.19, "O195–Hf203": 2.58, "Hf210–O225": 2.21}, "broken_bonds_angstrom": {"O88–Hf139": 3.56, "O88–Hf207": 2.95, "O115–Hf139": 3.11, "O119–Hf235": 3.28, "Hf122–O192": 3.33, "O132–Hf151": 4.1, "Hf144–O168": 2.84, "O150–Hf153": 3.74, "Hf174–O182": 3.18, "Hf207–O225": 3.79}, "largest_move_of_a_host_atom_angstrom": {"within 5 Å": 1.41, "beyond": 1.32}, "near_atoms_angstrom": {"La251": [0.0, 0.0, 0.0], "O166": [0.26, -2.14, -0.69], "O90": [-1.46, 1.29], "O150": [2.08, 0.85, 0.88], "O133": [1.36, -1.77], "O102": [-0.3, 0.98, 2.22], "O88": [1.66, 0.6, -1.72], "O106": [-2.65, 0.7, -0.06], "Hf153": [0.81, 2.39, -2.29], "O195": [-2.76, -1.7, -1.09], "Hf205": [1.72, 0.95, 2.87], "Hf174": [-1.3, -3.27, -0.18], "Hf211": [-2.24, 2.69, -0.68], "Hf227": [-2.85, 0.08, -2.22], "Hf147": [-1.29, -0.9, 3.29], "Hf118": [-3.47, -0.99, 0.76], "O161": [3.18, -1.42, -1.41]}}, "r²SCAN": {"bonds_angstrom": {"La251": {"O166": 2.28, "O90": 2.4, "O133": 2.45, "O102": 2.45, "O88": 2.48, "O150": 2.49, "O106": 2.76}}, "new_bonds_between_host_atoms_angstrom": {"W74–O110": 2.41, "O99–Hf200": 2.26, "O100–Hf174": 2.21, "O115–Hf153": 2.31, "O119–Hf207": 2.21, "Hf122–O142": 2.09, "O132–Hf156": 2.14, "Hf135–O238": 2.43, "Hf138–O150": 2.52, "Hf144–O202": 2.35, "O149–Hf235": 2.62, "Hf151–O167": 2.55, "Hf151–O209": 2.17, "O152–Hf189": 2.76, "O182–Hf203": 2.43, "Hf184–O225": 2.62, "Hf189–O192": 2.18, "O195–Hf203": 2.54, "Hf210–O225": 2.2}, "broken_bonds_angstrom": {"O88–Hf139": 3.52, "O88–Hf207": 2.88, "O119–Hf235": 3.3, "Hf122–O192": 3.31, "O132–Hf151": 4.21, "O150–Hf153": 3.71, "Hf174–O182": 3.13, "Hf207–O225": 3.86}, "largest_move_of_a_host_atom_angstrom": {"within 5 Å": 1.42, "beyond": 1.31}}}, "other_minima_without_the_electronic_search": {"r²SCAN": [{"eV_higher": 0.18, "bonded_to": "six O"}, {"eV_higher": 0.83, "bonded_to": "eight O"}, {"eV_higher": 1.41, "bonded_to": "seven O"}]}, "electrons": {"HSE06": {"oxide_edges_nearest_the_defect_in_the_clean_stack_eV": {"valence": -4.17}, "those_edges_as_the_layer_of_defects_shifts_them_eV": {"valence": -3.85, "conduction": 1.7}, "peaks_that_it_adds_in_that_gap": "none found", "bader_electrons_gained_by_the_electrode": -0.37, "bader_charges": {"La251": 2.19, "O166": -1.34, "O150": -1.38, "O133": -1.38, "O88": -1.36}, "their_changes_from_the_clean_stack": {"O166": 0.03, "O90": -0.04, "O150": 0.02, "O133": 0.0, "O102": -0.01, "O88": 0.01}, "spin_on_the_near_atoms_muB": 0.0, "shift_of_the_oxide's_bands_eV_by_distance_from_that_interface": {"4 Å": 0.2, "7 Å": 0.23, "10 Å": 0.28, "13 Å": 0.29, "16 Å": 0.06}}, "LAK": {"oxide_edges_nearest_the_defect_in_the_clean_stack_eV": {"valence": -3.52}, "those_edges_as_the_layer_of_defects_shifts_them_eV": {"valence": -3.13, "conduction": 1.45}, "peaks_that_it_adds_in_that_gap": "none found", "bader_electrons_gained_by_the_electrode": -0.41, "bader_charges": {"La251": 2.17, "O166": -1.34, "O133": -1.38, "O88": -1.37, "O150": -1.38}, "their_changes_from_the_clean_stack": {"O166": 0.04, "O90": -0.03, "O133": 0.01, "O102": 0.0, "O88": 0.01, "O150": 0.03}, "spin_on_the_near_atoms_muB": 0.0, "shift_of_the_oxide's_bands_eV_by_distance_from_that_interface": {"4 Å": 0.2, "7 Å": 0.23, "10 Å": 0.36, "13 Å": 0.34, "16 Å": 0.07}}, "r²SCAN": {"oxide_edges_nearest_the_defect_in_the_clean_stack_eV": {"valence": -3.41}, "those_edges_as_the_layer_of_defects_shifts_them_eV": {"valence": -3.03, "conduction": 1.41}, "peaks_that_it_adds_in_that_gap": "none found", "bader_electrons_gained_by_the_electrode": -0.37, "bader_charges": {"La251": 2.15, "O166": -1.31, "O90": -1.36, "O133": -1.36, "O102": -1.37, "O88": -1.34, "O150": -1.35}, "their_changes_from_the_clean_stack": {"O166": 0.04, "O90": -0.03, "O133": 0.0, "O102": 0.0, "O88": 0.01, "O150": 0.02}, "spin_on_the_near_atoms_muB": 0.0, "shift_of_the_oxide's_bands_eV_by_distance_from_that_interface": {"4 Å": 0.2, "7 Å": 0.23, "10 Å": 0.34, "13 Å": 0.33, "16 Å": 0.07}}}, "run_times": ["search of the defect's forms with the learned potential PET-MAD (250 atoms): 533 s on 16 vCPUs (AMD EPYC).", "relaxation with r²SCAN (250 atoms): 175 s on 16 vCPUs (AMD EPYC).", "single point with r²SCAN, 3 runs (250 atoms): 482 to 2,621 s each on 32 vCPUs (AMD EPYC, AMD EPYC 9755).", "relaxation with r²SCAN, 7 runs (250 atoms): 615 to 2,722 s each on 32 vCPUs (AMD EPYC, AMD EPYC 9755, Intel Xeon).", "relaxations with a learned potential, and not DFT (250 atoms): 16 s on one shared H100.", "single point with r²SCAN (250 atoms): 20 s on one H100.", "relaxation with r²SCAN (250 atoms): 31 s on one H100.", "single point with HSE06, 2 runs (250 atoms): 222 to 263 s each on one H100.", "relaxation with HSE06 (250 atoms): 52 s on one H200.", "single point with HSE06 (250 atoms): 226 s on one H200.", "relaxation with HSE06, 2 runs (250 atoms): 79 to 92 s each on one H100.", "single point with LAK (250 atoms): 974 s on 32 vCPUs (AMD EPYC).", "single point with LAK (250 atoms): 89 s on one H100."]}